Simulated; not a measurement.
{"material": "Sr₀.₅Pb₀.₅ZrO₃/BiInO₃ on BiInO₃(001)", "family": "junctions of perovskite oxides", "design": {"substrate": "BiInO3", "face": "001", "first": "Sr0.5Pb0.5ZrO3", "second": "BiInO3"}, "junction": "Sr₀.₅Pb₀.₅ZrO₃/BiInO₃ on BiInO₃(001)", "structure": "perovskite", "substrate": "BiInO₃", "face": "(001)", "method": {"program": "dft", "version": "0.2.0 for most permittivities and relaxations of superlattices", "settings": "PAW at 520 eV. Each layer is relaxed in r²SCAN as a strained bulk crystal. Its band edges are those of a dielectric-dependent hybrid, which is PBE0 with its share of exact exchange set once to the inverse of the layer's electronic permittivity in r²SCAN. r²SCAN adds the shifts from a finer k-mesh and from spin–orbit coupling. The potentials at the atoms of an r²SCAN superlattice line up the two layers, whose middles are held while the interfaces relax, and the barriers are the mean of its two interfaces'."}, "check_against_measurements": {"summary": "The barrier for holes was compared with five measured junctions (Schafranek et al., 2011; Treske et al., 2015; Baniecki et al., 2017; Kim et al., 2019; Hoffmann et al., 2026), which are too few for a verdict. Two of the five are photoemission values that their authors think 0.3 and 0.4 eV too small, and two more junctions were left out since laboratories disagree. Its mean error was 0.58 eV in a value, more than the measured values' mean size of 0.34 eV, and 0.43 eV in a change between two junctions, which beats predicting no change (0.73 eV) only through one of the five. Two barriers calculated as 1.1 eV were measured as 0.16 and 0.30 eV, and one calculated as −0.54 eV as 0.15 eV. HSE06, which hadn't been chosen beforehand, did better on the same five, with 0.37 eV in a value and 0.16 eV in a change. The barrier for electrons did worse than predicting no change, with a mean error of 1.2 eV on six junctions, whose values were derived from valence offsets and gaps, or from tunnelling fits that their authors call underestimates (Kim et al., 2017 and 2019; Cho et al., 2021). Alloys and the gaps are unchecked.", "properties": {"barrier for holes": {"bar": "missed, with too few cases, an error in a change of 0.43 eV, against a bar of 0.35 and 0.73 for predicting no change, and an error in a value of 0.58 eV, against a bar of 0.17", "least_change_taken_as_resolved": "0.75 eV"}}, "failed": {"barrier for electrons": "an error in a change of 0.83 eV, against a bar of 0.13 and 0.27 for predicting no change"}}, "warnings": "An alloy is one small ordered cell, the interfaces are undoped, and the atoms don't vibrate. Whether a layer could be grown, or would relax its strain, separate or take another structure, is untested. Each bulk layer keeps a centre of inversion, so a ferroelectric is calculated unpolarised. The superlattice's free planes can polarise. In five junctions with a titanate, barring their moves in the plane changed the r²SCAN line-up by up to 0.05 eV. Relaxed in the DFT code's r²SCAN, eleven alloys' lattice constants lay from 0.1% below to 0.8% above the interpolated ones, so an alloy's strains can be out by that much. Two B cations in equal amounts are in rock-salt order, whose gap may be far from a random alloy's. The layers share an AO plane at one interface and a BO₂ plane at the other, and the barriers are the mean of the two. Those planes leave no charge even where the cations' valences differ, so any electron gas is left out.", "definitions": "The barrier for electrons is the second layer's conduction edge less the first's, and that for holes is the first's valence edge less the second's. Of the four methods, the last is the result, and the only one that the check against measurements speaks of. The substrate only sets the lattice in the plane. Strain is positive under tension, against a lattice that in an alloy is interpolated linearly between calculated ones.", "barriers_from_the_first_layer_into_the_second_eV": {"r²SCAN": {"electrons": -0.501, "holes": 0.143}, "HSE06": {"electrons": -0.606, "holes": 0.179}, "dielectric-dependent hybrid": {"electrons": -0.689, "holes": 0.064}, "that hybrid with spin–orbit coupling": {"electrons": -0.923, "holes": 0.096}}, "calculated_alignment": "between straddling and staggered, as one barrier is under 0.1 eV", "layers": [{"material": "Sr₀.₅Pb₀.₅ZrO₃", "is_an_ordered_model_of_an_alloy": true, "strains_along_the_cell_vectors_in_the_plane_percent": [-0.63, -0.63], "principal_strains_in_the_plane_percent": [-0.63, -0.63], "strain_along_the_growth_percent": 0.51, "mean_bonds_A": {"Zr–O": 2.1}, "mean_B_O_B_angles_degrees": {"in the plane": 155.8, "across the plane": 157.7}, "electronic_permittivity_r2scan": 5.03, "share_of_exact_exchange": 0.199, "orbitals_of_the_edges_r2scan": {"valence": {"O 2p": 0.763, "Pb 6s": 0.229}, "conduction": {"O 2s": 0.006, "O 2p": 0.016, "Zr 4d": 0.924, "Pb 6p": 0.051}}, "gap_eV": {"r²SCAN": 3.372, "HSE06": 4.113, "dielectric-dependent hybrid": 4.433, "that hybrid with spin–orbit coupling": 4.259}, "structure_before_relaxing_A": {"symbols": ["O", "O", "O", "O", "O", "O", "O", "O", "O", "O", "O", "O", "Zr", "Zr", "Zr", "Zr", "Sr", "Pb", "Sr", "Pb"], "cell": [[5.792, 0.0, 0.0], [0.0, 5.792, 0.0], [0.0, 0.0, 8.274554]], "positions": [[1.3032, 1.5928, -0.206875], [4.1992, 1.3032, 0.206875], [1.5928, 4.4888, -0.206875], [4.4888, 4.1992, 0.206875], [0.289584, 0.0, 2.068639], [2.606416, 2.896, 2.068639], [1.3032, 1.5928, 4.344152], [4.1992, 1.3032, 3.930402], [1.5928, 4.4888, 4.344152], [4.4888, 4.1992, 3.930402], [-0.289584, 0.0, 6.205916], [3.185584, 2.896, 6.205916], [0.0, 0.0, 0.0], [2.896, 2.896, 0.0], [0.0, 0.0, 4.137277], [2.896, 2.896, 4.137277], [2.896, 0.0, 2.068639], [0.0, 2.896, 2.068639], [2.896, 0.0, 6.205916], [0.0, 2.896, 6.205916]]}, "structure_after_relaxing_A": {"symbols": ["O", "O", "O", "O", "O", "O", "O", "O", "O", "O", "O", "O", "Zr", "Zr", "Zr", "Zr", "Sr", "Pb", "Sr", "Pb"], "cell": [[5.792, 0.0, 0.0], [0.0, 5.792, 0.0], [0.0, 0.0, 8.284847]], "positions": [[1.248957, 1.64883, 7.938441], [4.097651, 1.204559, 0.257325], [1.694349, 4.587441, 8.027522], [4.543043, 4.14317, 0.346406], [0.400153, 0.085217, 2.071212], [2.493956, 2.954709, 2.071212], [1.248957, 1.64883, 4.488829], [4.097651, 1.204559, 3.885099], [1.694349, 4.587441, 4.399748], [4.543043, 4.14317, 3.796018], [5.391847, -0.085217, 6.213635], [3.298044, 2.837291, 6.213635], [0.0, 0.0, 0.0], [2.896, 2.896, 0.0], [0.0, 0.0, 4.142424], [2.896, 2.896, 4.142424], [2.924339, -0.154245, 2.071212], [-0.028025, 2.799563, 2.071212], [2.867661, 0.154245, 6.213635], [0.028025, 2.992437, 6.213635]]}}, {"material": "BiInO₃", "is_an_ordered_model_of_an_alloy": false, "strains_along_the_cell_vectors_in_the_plane_percent": [0.0, 0.0], "principal_strains_in_the_plane_percent": [0.0, 0.0], "strain_along_the_growth_percent": -0.2, "mean_bonds_A": {"In–O": 2.182}, "mean_B_O_B_angles_degrees": {"in the plane": 140.2, "across the plane": 137.7}, "electronic_permittivity_r2scan": 5.78, "share_of_exact_exchange": 0.173, "orbitals_of_the_edges_r2scan": {"valence": {"O 2p": 0.772, "In 4d": 0.006, "Bi 6s": 0.2, "Bi 6p": 0.021}, "conduction": {"O 2s": 0.158, "O 2p": 0.066, "In 5s": 0.282, "In 5p": 0.054, "Bi 6s": 0.019, "Bi 6p": 0.42}}, "gap_eV": {"r²SCAN": 3.014, "HSE06": 3.686, "dielectric-dependent hybrid": 3.809, "that hybrid with spin–orbit coupling": 3.432}, "structure_before_relaxing_A": {"symbols": ["O", "O", "O", "O", "O", "O", "O", "O", "O", "O", "O", "O", "In", "In", "In", "In", "Bi", "Bi", "Bi", "Bi"], "cell": [[5.792, 0.0, 0.0], [0.0, 5.792, 0.0], [0.0, 0.0, 8.191]], "positions": [[1.3032, 1.5928, -0.204778], [4.1992, 1.3032, 0.204778], [1.5928, 4.4888, -0.204778], [4.4888, 4.1992, 0.204778], [0.289596, 0.0, 2.04775], [2.606404, 2.896, 2.04775], [1.3032, 1.5928, 4.300278], [4.1992, 1.3032, 3.890722], [1.5928, 4.4888, 4.300278], [4.4888, 4.1992, 3.890722], [-0.289596, 0.0, 6.14325], [3.185596, 2.896, 6.14325], [0.0, 0.0, 0.0], [2.896, 2.896, 0.0], [0.0, 0.0, 4.0955], [2.896, 2.896, 4.0955], [2.896, 0.0, 2.04775], [0.0, 2.896, 2.04775], [2.896, 0.0, 6.14325], [0.0, 2.896, 6.14325]]}, "structure_after_relaxing_A": {"symbols": ["O", "O", "O", "O", "O", "O", "O", "O", "O", "O", "O", "O", "In", "In", "In", "In", "Bi", "Bi", "Bi", "Bi"], "cell": [[5.792, 0.0, 0.0], [0.0, 5.792, 0.0], [0.0, 0.0, 8.174928]], "positions": [[1.026918, 1.819899, 7.691001], [3.922918, 1.076101, 0.483927], [1.869082, 4.715899, 7.691001], [4.765082, 3.972101, 0.483927], [0.757773, 0.227139, 2.043732], [2.138227, 3.123139, 2.043732], [1.026918, 1.819899, 4.571391], [3.922918, 1.076101, 3.603537], [1.869082, 4.715899, 4.571391], [4.765082, 3.972101, 3.603537], [5.034227, -0.227139, 6.131196], [3.653773, 2.668861, 6.131196], [-0.0, 0.0, -0.0], [2.896, 2.896, -0.0], [0.0, 0.0, 4.087464], [2.896, 2.896, 4.087464], [2.942286, -0.217598, 2.043732], [-0.046286, 2.678402, 2.043732], [2.849714, 0.217598, 6.131196], [0.046286, 3.113598, 6.131196]]}}], "superlattice": {"thicknesses_A": {"BiInO₃": 22.5, "Sr₀.₅Pb₀.₅ZrO₃": 26.9}, "atoms_held": [1, 3, 6, 8, 11, 14, 17, 20, 23, 26, 29, 31, 34, 36, 39, 42, 45, 48, 51, 53, 56, 59, 63, 66, 70, 73, 76, 79, 82, 85, 89, 92, 95, 98, 102, 105, 108, 111, 115, 118], "structure_before_relaxing_A": {"symbols": ["O", "O", "O", "O", "O", "O", "O", "O", "O", "O", "O", "O", "O", "O", "O", "O", "O", "O", "O", "O", "O", "O", "O", "O", "O", "O", "O", "O", "O", "O", "O", "O", "O", "In", "In", "In", "In", "In", "In", "In", "In", "In", "In", "In", "Bi", "Bi", "Bi", "Bi", "Bi", "Bi", "Bi", "Bi", "Bi", "Bi", "Bi", "O", "O", "O", "O", "O", "O", "O", "O", "O", "O", "O", "O", "O", "O", "O", "O", "O", "O", "O", "O", "O", "O", "O", "O", "O", "O", "O", "O", "O", "O", "O", "O", "O", "O", "O", "O", "O", "O", "O", "Zr", "Zr", "Zr", "Zr", "Zr", "Zr", "Zr", "Zr", "Zr", "Zr", "Zr", "Zr", "Zr", "Sr", "Sr", "Sr", "Pb", "Pb", "Pb", "Sr", "Sr", "Sr", "Sr", "Pb", "Pb", "Pb"], "cell": [[5.792, 0.0, 0.0], [0.0, 5.792, 0.0], [0.0, 0.0, 49.406805]], "positions": [[1.026918, 1.819899, 48.922878], [1.026918, 1.819899, 7.691001], [1.026918, 1.819899, 15.865929], [3.922918, 1.076101, 8.658855], [3.922918, 1.076101, 16.833783], [1.869082, 4.715899, 48.922878], [1.869082, 4.715899, 7.691001], [1.869082, 4.715899, 15.865929], [4.765082, 3.972101, 8.658855], [4.765082, 3.972101, 16.833783], [0.757773, 0.227139, 2.043732], [0.757773, 0.227139, 10.21866], [0.757773, 0.227139, 18.393588], [2.138227, 3.123139, 2.043732], [2.138227, 3.123139, 10.21866], [2.138227, 3.123139, 18.393588], [1.026918, 1.819899, 4.571391], [1.026918, 1.819899, 12.746319], [1.026918, 1.819899, 20.921247], [3.922918, 1.076101, 3.603537], [3.922918, 1.076101, 11.778465], [3.922918, 1.076101, 19.953393], [1.869082, 4.715899, 4.571391], [1.869082, 4.715899, 12.746319], [1.869082, 4.715899, 20.921247], [4.765082, 3.972101, 3.603537], [4.765082, 3.972101, 11.778465], [4.765082, 3.972101, 19.953393], [5.034227, 5.564861, 6.131196], [5.034227, 5.564861, 14.306124], [3.653773, 2.668861, 6.131196], [3.653773, 2.668861, 14.306124], [3.653773, 2.668861, 22.481052], [0.0, -0.0, -0.0], [0.0, -0.0, 8.174928], [0.0, -0.0, 16.349856], [2.896, 2.896, 8.174928], [2.896, 2.896, 16.349856], [0.0, -0.0, 4.087464], [0.0, -0.0, 12.262392], [0.0, -0.0, 20.43732], [2.896, 2.896, 4.087464], [2.896, 2.896, 12.262392], [2.896, 2.896, 20.43732], [2.942286, 5.574402, 2.043732], [2.942286, 5.574402, 10.21866], [2.942286, 5.574402, 18.393588], [5.745714, 2.678402, 2.043732], [5.745714, 2.678402, 10.21866], [5.745714, 2.678402, 18.393588], [2.849714, 0.217598, 6.131196], [2.849714, 0.217598, 14.306124], [0.046286, 3.113598, 6.131196], [0.046286, 3.113598, 14.306124], [0.046286, 3.113598, 22.481052], [1.248957, 1.64883, 24.205858], [1.248957, 1.64883, 32.490705], [1.248957, 1.64883, 40.775552], [4.097651, 1.204559, 24.809589], [4.097651, 1.204559, 33.094436], [4.097651, 1.204559, 41.379283], [4.097651, 1.204559, 0.257325], [1.694349, 4.587441, 24.294939], [1.694349, 4.587441, 32.579786], [1.694349, 4.587441, 40.864633], [4.543043, 4.14317, 24.89867], [4.543043, 4.14317, 33.183517], [4.543043, 4.14317, 41.468364], [4.543043, 4.14317, 0.346406], [0.400153, 0.085217, 26.623476], [0.400153, 0.085217, 34.908323], [0.400153, 0.085217, 43.19317], [2.493956, 2.954709, 26.623476], [2.493956, 2.954709, 34.908323], [2.493956, 2.954709, 43.19317], [1.248957, 1.64883, 29.041093], [1.248957, 1.64883, 37.32594], [1.248957, 1.64883, 45.610787], [4.097651, 1.204559, 28.437363], [4.097651, 1.204559, 36.72221], [4.097651, 1.204559, 45.007057], [1.694349, 4.587441, 28.952012], [1.694349, 4.587441, 37.236859], [1.694349, 4.587441, 45.521706], [4.543043, 4.14317, 28.348282], [4.543043, 4.14317, 36.633129], [4.543043, 4.14317, 44.917976], [5.391847, 5.706783, 22.481052], [5.391847, 5.706783, 30.765899], [5.391847, 5.706783, 39.050746], [5.391847, 5.706783, 47.335593], [3.298044, 2.837291, 30.765899], [3.298044, 2.837291, 39.050746], [3.298044, 2.837291, 47.335593], [-0.0, 0.0, 24.552264], [-0.0, 0.0, 32.837111], [-0.0, 0.0, 41.121958], [2.896, 2.896, 24.552264], [2.896, 2.896, 32.837111], [2.896, 2.896, 41.121958], [2.896, 2.896, -0.0], [-0.0, 0.0, 28.694688], [-0.0, 0.0, 36.979535], [-0.0, 0.0, 45.264382], [2.896, 2.896, 28.694688], [2.896, 2.896, 36.979535], [2.896, 2.896, 45.264382], [2.924339, 5.637755, 26.623476], [2.924339, 5.637755, 34.908323], [2.924339, 5.637755, 43.19317], [5.763975, 2.799563, 26.623476], [5.763975, 2.799563, 34.908323], [5.763975, 2.799563, 43.19317], [2.867661, 0.154245, 22.481052], [2.867661, 0.154245, 30.765899], [2.867661, 0.154245, 39.050746], [2.867661, 0.154245, 47.335593], [0.028025, 2.992437, 30.765899], [0.028025, 2.992437, 39.050746], [0.028025, 2.992437, 47.335593]]}, "structure_after_relaxing_A": {"symbols": ["O", "O", "O", "O", "O", "O", "O", "O", "O", "O", "O", "O", "O", "O", "O", "O", "O", "O", "O", "O", "O", "O", "O", "O", "O", "O", "O", "O", "O", "O", "O", "O", "O", "In", "In", "In", "In", "In", "In", "In", "In", "In", "In", "In", "Bi", "Bi", "Bi", "Bi", "Bi", "Bi", "Bi", "Bi", "Bi", "Bi", "Bi", "O", "O", "O", "O", "O", "O", "O", "O", "O", "O", "O", "O", "O", "O", "O", "O", "O", "O", "O", "O", "O", "O", "O", "O", "O", "O", "O", "O", "O", "O", "O", "O", "O", "O", "O", "O", "O", "O", "O", "Zr", "Zr", "Zr", "Zr", "Zr", "Zr", "Zr", "Zr", "Zr", "Zr", "Zr", "Zr", "Zr", "Sr", "Sr", "Sr", "Pb", "Pb", "Pb", "Sr", "Sr", "Sr", "Sr", "Pb", "Pb", "Pb"], "cell": [[5.792, 0.0, 0.0], [0.0, 5.792, 0.0], [0.0, 0.0, 49.406805]], "positions": [[1.167578, 1.767463, 49.103587], [1.026918, 1.819899, 7.691001], [1.004058, 1.833527, 15.878196], [3.922918, 1.076101, 8.658855], [3.883742, 1.061882, 16.813969], [1.899223, 4.705979, 49.176199], [1.869082, 4.715899, 7.691001], [1.856445, 4.720336, 15.865689], [4.765082, 3.972101, 8.658855], [4.716047, 4.014849, 16.91723], [0.724993, 0.23694, 2.067572], [0.757773, 0.227139, 10.21866], [0.733545, 0.259269, 18.370263], [2.211743, 3.08097, 2.054929], [2.138227, 3.123139, 10.21866], [2.152653, 3.113479, 18.38285], [1.041695, 1.818851, 4.545845], [1.026918, 1.819899, 12.746319], [0.998719, 1.828915, 20.777966], [4.02435, 1.134931, 3.517102], [3.922918, 1.076101, 11.778465], [3.879245, 1.027478, 19.972469], [1.890446, 4.716977, 4.581033], [1.869082, 4.715899, 12.746319], [1.611857, 4.53548, 20.991346], [4.805171, 3.935176, 3.659188], [4.765082, 3.972101, 11.778465], [4.781917, 3.896179, 20.163011], [5.030721, 5.559536, 6.137188], [5.034227, 5.564861, 14.306124], [3.659395, 2.662346, 6.138851], [3.653773, 2.668861, 14.306124], [3.498666, 2.757566, 22.507846], [0.021293, -0.070355, -0.006877], [0.0, 0.0, 8.174928], [-0.01734, -0.003465, 16.343399], [2.896, 2.896, 8.174928], [2.901427, 2.90799, 16.349698], [0.002625, -0.018649, 4.097098], [0.0, 0.0, 12.262392], [-0.024307, 0.028519, 20.438036], [2.921, 2.891571, 4.093157], [2.896, 2.896, 12.262392], [2.863952, 2.887805, 20.456279], [2.918292, 5.583363, 1.965634], [2.942286, 5.574402, 10.21866], [2.929481, 5.591277, 18.352007], [5.747368, 2.612503, 2.087368], [5.745714, 2.678402, 10.21866], [5.801237, 2.652613, 18.472184], [2.842303, 0.208641, 6.145641], [2.849714, 0.217598, 14.306124], [0.044176, 3.112178, 6.105387], [0.046286, 3.113598, 14.306124], [0.035551, 3.282909, 22.294475], [1.298141, 1.603562, 24.141694], [1.248957, 1.64883, 32.490705], [1.24424, 1.657777, 40.781745], [4.112809, 1.215922, 24.878508], [4.097651, 1.204559, 33.094436], [4.110807, 1.225923, 41.388036], [3.978557, 1.145527, 0.447215], [1.640562, 4.528303, 24.240826], [1.694349, 4.587441, 32.579786], [1.695837, 4.599054, 40.865875], [4.507348, 4.179287, 24.938694], [4.543043, 4.14317, 33.183517], [4.527798, 4.16221, 41.466571], [4.636455, 3.992792, 0.49664], [0.420577, -0.053454, 26.627748], [0.400153, 0.085217, 34.908323], [0.401987, 0.140787, 43.189372], [2.518364, 2.96577, 26.623299], [2.493956, 2.954709, 34.908323], [2.479819, 2.952469, 43.187051], [1.280628, 1.616077, 29.054492], [1.248957, 1.64883, 37.32594], [1.272451, 1.641705, 45.570236], [4.105937, 1.199688, 28.452276], [4.097651, 1.204559, 36.72221], [4.144144, 1.272556, 44.956269], [1.67858, 4.559864, 28.981405], [1.694349, 4.587441, 37.236859], [1.695497, 4.602664, 45.504873], [4.540959, 4.146089, 28.356092], [4.543043, 4.14317, 36.633129], [4.487572, 4.204577, 44.916316], [5.274525, 5.540663, 22.534378], [5.390412, 5.671118, 30.768505], [5.391847, 5.706783, 39.050746], [5.372468, 5.9631, 47.313157], [3.309947, 2.843427, 30.770672], [3.298044, 2.837291, 39.050746], [3.253155, 2.779122, 47.358482], [-0.003892, 0.066878, 24.576242], [0.0, 0.0, 32.837111], [-0.002272, -0.01011, 41.116255], [2.902236, 2.903337, 24.547498], [2.896, 2.896, 32.837111], [2.89456, 2.904436, 41.11813], [2.851259, 2.90571, -0.013121], [0.006229, 0.029242, 28.700774], [0.0, 0.0, 36.979535], [-0.002354, -0.042014, 45.259007], [2.890793, 2.894522, 28.694081], [2.896, 2.896, 36.979535], [2.890283, 2.906265, 45.239513], [2.935696, 5.645896, 26.644345], [2.924339, 5.637755, 34.908323], [2.923808, 5.652109, 43.185235], [5.735274, 2.982168, 26.606179], [5.763975, 2.799563, 34.908323], [5.758366, 2.713781, 43.185908], [2.840114, 0.205243, 22.530987], [2.868054, 0.15498, 30.767804], [2.867661, 0.154245, 39.050746], [2.862768, 0.163868, 47.287949], [0.023315, 3.034053, 30.761378], [0.028025, 2.992437, 39.050746], [0.000253, 2.716916, 47.312432]]}}, "run_times": ["r²SCAN relaxation of a strained layer in the DFT code, 4 runs (20 atoms): 47 to 60 s each on 16 vCPUs (AMD EPYC, Intel Xeon).", "r²SCAN bands and permittivity of a strained layer in the DFT code, 2 runs (20 atoms): 91 to 115 s each on 16 vCPUs (AMD EPYC, Intel Xeon).", "r²SCAN, HSE06, dielectric-dependent hybrid and spin–orbit levels of a strained layer in the DFT code, 2 runs (20 atoms): 171 to 354 s each on 16 vCPUs (AMD EPYC, Intel Xeon).", "r²SCAN relaxation of the superlattice (120 atoms): 353 s on 16 vCPUs (Intel Xeon)."]}